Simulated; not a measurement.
{"formula": "CdSnAsP", "space_group": "I2_12_12_1", "property": "point defect", "of": {"defect": "O on P's site"}, "method": {"name": "HSE06 supercell at one k-point, with the atoms held where r²SCAN+rVV10 left them after a search in PBEsol, and corrected for its size", "program": "VASP 6.6.1, with our DFT code for the band gap and the permittivities, and pydefect 0.10.1 for the correction", "known_error": "Twenty donors' levels were 0.13 eV from measured ones on average, but the eight deeper than 0.1 eV were 0.3 off and the worst 1.2."}, "notes": ["Charges from +1 to −1 were calculated, in a supercell of 48 atoms whose images lie 11.2 Å apart. There, at one mean-value k-point, away from Γ, VASP relaxed eight defect structures with PBEsol, and then, with r²SCAN+rVV10, the best at each charge that the defect held. A relaxation stops, often at its first step in the second functional, once it is predicted to gain under 4 meV more in the first or 8 meV in the second, and that gain is counted. One that runs out of steps may have up to 50 meV left. The size correction (after Kumagai and Oba) uses a static permittivity of 13.5 to 14.3 by axis, from our DFT code's perturbation theory with r²SCAN. That functional gives this crystal a direct gap of only 0.42 eV, so the permittivity is a rough one, from a coarse k-mesh that avoids the points of high symmetry.", "Only the nearest neighbours are listed, so longer bonds may be left out.", "A shallow level's depth isn't the hybrid's own, since the model takes its mass and permittivity from the study in r²SCAN."], "caution": "Some of these results are doubtful; see the notes after them.", "structure": {"cell": {"a": 5.967, "b": 6.04, "c": 11.78}, "sites": [["Cd", "4c", 0, 0.25, 0.1157], ["Sn", "4c", 0, 0.25, 0.6237], ["As", "4a", 0.2479, 0, 0.25], ["P", "4b", 0.25, 0.5122, 0]], "relaxed_in": "r²SCAN+rVV10", "starting_structure": "a calculated one, made by putting other elements into a structure from the Materials Project or the Crystallography Open Database and relaxing it with the learned potential PET-OMat"}, "values": {"host_band_gap_eV": 0.75, "stable_charges": [1, 0], "transition_levels": [{"charges": "+1/0", "above_valence_band_eV": 0.75, "below_conduction_band_eV": 0.0, "kind": "shallow donor"}]}, "ground_state": {"method": "r²SCAN+rVV10", "program": "our DFT code", "energy_above_hull_meV_per_atom": 4, "magnetic_order": "none"}, "notes_on_the_results": {"notes": ["VASP then ran HSE06 on three of the defect's structures and on the perfect cell, with the atoms held. Those are the states that were stable in r²SCAN or might become so, and the hybrid hasn't tested any other charge. The valence-band top is the perfect cell's highest level, moved by r²SCAN's step from its k-point to the true top, and the gap of 0.7 eV is HSE06's by our DFT code. These values leave out spin–orbit coupling, which narrows the ground state's gap by 0.04 eV.", "As the Fermi level rises through the gap, the defect's charge goes from +1 to 0. (+1/0) is shallow: no deeper state of its electron was found, and a hydrogen-like model with a calculated band mass of 0.068 free-electron masses binds it by under 0.01 eV. No negative state was found to be stable in the gap (though the crossing (+1/−1) lies only 0.01 eV inside the conduction band).", "Counting from the valence-band top, the study from r²SCAN+rVV10's energies, in the same gap, has (+1/−1) at 0.67 eV.", "At a charge of +1, it has 2 Sn at 2.16 Å and 2 Cd at 2.54 to 2.57 Å, where P had 2 Sn at 2.53 Å and 2 Cd at 2.57 Å, and lies 0.3 Å off the site.", "Another form of this crystal is 2 meV per atom lower, so this one may be unstable to a distortion that this supercell can't hold.", "The remaining notes are on the crystal's structure and ground state.", "In r²SCAN+rVV10, a gap as narrow as this crystal's is often half the real one, or less."]}, "run_times": {"this_property": ["Our DFT code, r²SCAN single point, 2 runs (8 atoms): 11 s (48 k-points) and 15 s (200 k-points) on 4 vCPUs (AMD EPYC).", "Our DFT code, r²SCAN single point with band energies (8 atoms, 135 k-points, bands at 115 k-points): 12 s on 16 vCPUs (AMD EPYC).", "Our DFT code, r²SCAN single point with band energies, 2 runs (8 atoms, bands at 4 k-points): 9 s (5×5×5 k-mesh) and 16 s (135 k-points) on 4 vCPUs (AMD EPYC).", "Our DFT code, HSE06 single point (8 atoms, 75 k-points): 52 s on 16 vCPUs (AMD EPYC).", "Our DFT code, r²SCAN DFPT permittivity and Born charges with their ground state (8 atoms, 48 k-points): 4.8 min on 4 vCPUs (AMD EPYC).", "Our DFT code, r²SCAN DFPT Γ-point phonons with their ground state (8 atoms, 48 k-points): 12 min on 16 vCPUs (AMD EPYC).", "pydefect, finite-size charge corrections, 9 runs: 2 s each on 4 vCPUs (AMD EPYC), summing to 18 s.", "Its runs, timed or not, include those on the perfect crystal, and the semilocal search for the defect's structures."]}}